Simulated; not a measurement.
{"formula": "Ga2AlCrO6", "space_group": "R3", "property": "magnetic ground state among collinear orders", "method": {"name": "r²SCAN+U (U = 1 eV on Cr)", "program": "dft", "known_error": "On oxides and halides with a U in our tests, it told rightly whether a magnet has a net moment or is an antiferromagnet in 158 of 184, missed measured ordered moments by 0.3 μB on average, and gave an order to 10 of 11 that really have none. Its competing phases and elements may have used one too. Put on one zero, their energies agreed within 0.13 meV per atom in nine of ten, but about one magnetic run in fifty ended in another state."}, "notes": ["The moments are spins alone, and a site's is that within a sphere whose radius is about 0.4 of its atom's shortest bond.", "In our tests on oxides, the gap in r²SCAN with a U missed measured ones by 0.5 eV on average, and was about as often too wide as too narrow."], "caution": "Some of these results are doubtful; see the notes after them.", "values": {"magnetic_order": "antiferromagnetic", "kind_of_order_is_decided_in_this_method": true, "net_moment_μB_per_formula_unit": 0.0, "site_moments_μB": {"Cr": [2.43, -2.43]}, "list_of_orders": [{"order": "the ground state's order (spins opposed in 2/3 of the Cr–Cr pairs at 4.93 Å and 1/3 at 5.28 Å)", "energy_meV_per_magnetic_atom": -1.1}, {"order": "spins opposed in 2/3 of the Cr–Cr pairs at 4.93 Å and 2/3 at 5.28 Å", "energy_meV_per_magnetic_atom": -0.8}, {"order": "parallel spins", "energy_meV_per_magnetic_atom": 0}, {"order": "spins opposed in none of the Cr–Cr pairs at 4.93 Å and all at 5.28 Å", "energy_meV_per_magnetic_atom": 0.6}]}, "structure": {"cell": {"a": 4.935, "c": 13.35}, "sites": [["Ga", "3a", 0, 0, 0], ["Ga", "3a", 0, 0, 0.4992], ["Al", "3a", 0, 0, 0.2069], ["Cr", "3a", 0, 0, 0.7055], ["O", "9b", 0.0292, 0.3488, 0.2741], ["O", "9b", 0.0373, 0.6712, 0.7772]], "relaxed_in": "r²SCAN+U (U = 1 eV on Cr)", "starting_structure": "a calculated one from the Alexandria database"}, "ground_state": {"method": "r²SCAN+U", "program": "dft", "energy_above_hull_meV_per_atom": 20}, "notes_on_the_results": {"notes": ["By their coarse meshes of k-points, the list's energies can be several meV off.", "Spins are opposed in 2/3 of the Cr–Cr pairs at 4.93 Å and in 1/3 at 5.28 Å. The spins form alternating (101) layers, 4.1 Å apart.", "This is the lowest state found from five collinear starts. The list's distances and energies, per Cr, are from rougher runs with fewer k-points, on the structure relaxed from parallel spins. With the full k-points, and relaxed only where that promised a gain, this state lies 1.1 meV per Cr below parallel spins. Relaxing this order promised next to no gain, so its structure is the one to which the parallel start relaxed. The list leaves out the state without moments, which lies at +3319."]}}